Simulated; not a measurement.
{"material": "amorphous Al₇₀Zr₁₉Hf₁₁ oxide", "family": "amorphous high-κ oxides", "design": {"base": "Al", "second": "Zr", "second_percent": 19, "third": "Hf", "third_percent": 11, "fourth": null, "fourth_percent": 0, "nitrogen": 0}, "nominal_atomic_percent": {"Al": 26.42, "Hf": 4.15, "O": 62.26, "Zr": 7.17}, "method": "The learned potential PET-MAD-S 1.6 cooled 6 melts of about 98 atoms (starting temperature 2900 to 3600 K) at 64 to 80 K/ps, with its pressure corrected to DFT's, to 45% of their starting temperature, and then to 300 K in a few ps. r²SCAN+rVV10 then relaxed each glass's atoms and volume at 0 K. Springs kept the hot anions from pairing. So fast a quench leaves more disorder than a real glass has, and the composition may really crystallise or unmix. VASP then calculated the cells in r²SCAN+rVV10 at one k-point, without spin. A cell counts as relaxed if no force is over 0.15 eV/Å. A learned potential proposes how the ions follow a strain or a field, and directions in which it slides are pinned. That can leave one cell's modulus a fifth too high. The moduli are Voigt's averages, an upper bound. Neighbours are counted within 1.32 times the cation's usual distance to its three nearest anions, and their means are over the cations. The mean bond length averages each kind of bond's median. The formation energy is from the elements' crystals and molecules, whose runs had their own cutoff and k-meshes, with no correction. The electrons' responses are plain r²SCAN's. The spectrum is of independent electrons on a finer mesh, with the empty bands raised by HSE06's shift. Tauc's line is fitted where α is 30,000 to 200,000 per cm, and no gap is given where it ends well below the cells' lowest transitions. The index is at 633 nm, from ε∞ in a finite field, with that spectrum's dispersion.", "check_against_measurements": {"summary": "Against measurements on dense films and bulk glasses of oxides and oxynitrides, this method's mean error, and its root-mean-square error in a change, were: density 1% low and 5% (45 cases); Young's modulus 18% low and 21% (29 cases); index 1% high and 3% (34 cases); dielectric constant κ 3% low and 37% (76 cases); Tauc gap 13% low and 23% (31 cases, and 1 with no value). Over amorphous materials of all sorts, they were 1% high and 2% for 50 bond lengths, and 1% high and 13% for 53 coordination numbers. No formation energy or thermal conductivity was compared.", "properties": {"density": {"bar": "met", "least_change_taken_as_resolved": "12%"}, "Young's modulus": {"bar": "missed, with an error in a change of 21% (23% among films), against a bar of 11% and 64% for predicting no change", "least_change_taken_as_resolved": "26%"}, "refractive index": {"bar": "missed, with an error in a change of 4.1% among films, against a bar of 3.5% and 19% for predicting no change", "least_change_taken_as_resolved": "7%"}, "dielectric constant κ": {"bar": "missed, with an error in a change of 37% (45% among films), against a bar of 15% and 90% for predicting no change", "least_change_taken_as_resolved": "57%"}, "Tauc gap": {"bar": "missed, with an error in a change of 23%, against a bar of 9% and 39% for predicting no change", "least_change_taken_as_resolved": "26%"}, "mean bond length": {"bar": "missed, with an error in a change of 2.7% among films, against a bar of 2% and 22% for predicting no change", "least_change_taken_as_resolved": "4%"}, "mean coordination number": {"bar": "missed, with an error in a change of 13% (15% among films), against a bar of 10% and 69% for predicting no change", "least_change_taken_as_resolved": "17%"}}}, "density_g_per_cm3": {"mean": 4.557, "standard_error": 0.026, "cells": 6}, "youngs_modulus_gpa": {"mean": 152.765, "standard_error": 4.254, "cells": 6}, "refractive_index": {"mean": 1.851, "standard_error": 0.003, "cells": 4}, "static_dielectric_constant": {"mean": 13.157, "standard_error": 0.551, "cells": 4}, "tauc_gap_ev": {"mean": 5.592, "standard_error": 0.074, "cells": 4}, "mean_coordination": {"mean": 5.158, "standard_error": 0.019, "cells": 6}, "mean_bond_length_angstrom": {"mean": 1.922, "standard_error": 0.004, "cells": 6}, "formation_energy_ev_per_atom": {"mean": -3.37, "standard_error": 0.005, "cells": 6}, "reuss_lower_bound_on_youngs_modulus_gpa": 135.901, "neighbours": {"Al": {"O": {"number": 4.641, "median_distance_angstrom": 1.81}}, "Hf": {"O": {"number": 6.458, "median_distance_angstrom": 2.101}}, "O": {"Al": {"number": 1.978, "median_distance_angstrom": 1.81}, "Hf": {"number": 0.423, "median_distance_angstrom": 2.101}, "Zr": {"number": 0.727, "median_distance_angstrom": 2.122}}, "Zr": {"O": {"number": 6.333, "median_distance_angstrom": 2.122}}}, "spectrum": {"note": "Near and below the gap it includes the defect states that so fast a quench leaves.", "photon_energy_ev": [4.6, 5.1, 5.6, 6.1, 6.6, 7.1, 7.6, 8.1, 8.6], "epsilon_2": [0.0, 0.0, 0.022, 0.237, 0.718, 1.499, 2.236, 2.761, 3.054]}, "notes_on_the_results": {"remarks": ["HSE06's highest filled and lowest empty levels at Γ, which may be a defect's, lie 5.29, 5.63, 5.40, 5.53 eV apart in the cells. It puts the six levels on each side of the gap 1.20 eV further apart, on average, than r²SCAN does.", "Tauc's line is fitted to the cells' mean r²SCAN spectrum of independent electrons, raised by that much, where α is 30,000 to 200,000 cm⁻¹. α first reaches 10,000 cm⁻¹ at 5.80 eV and 100,000 cm⁻¹ at 6.60 eV.", "The cells' own indices are 1.854, 1.850, 1.843, 1.857, and those cells' mean density is 4.585 g/cm³."]}, "run_times": ["melt and quench on the learned potential PET-MAD-S 1.6 (with VASP's single points, to correct its pressure), 6 runs (98 atoms): 5,560 to 5,667 s each on 4 vCPUs (AMD EPYC).", "r²SCAN+rVV10 relaxation in VASP, 6 runs (98 atoms): 228 to 361 s each on 16 vCPUs (AMD EPYC, Intel Xeon).", "r²SCAN response to a field in VASP, 4 runs (98 atoms): 559 to 1,671 s each on 16 vCPUs (AMD EPYC, Intel Xeon).", "r²SCAN+rVV10 force constants in VASP, 4 runs (98 atoms): 537 to 869 s each on 16 vCPUs (AMD EPYC).", "r²SCAN+rVV10 elastic constants in VASP, 6 runs (98 atoms): 553 to 1,082 s each on 16 vCPUs (AMD EPYC, Intel Xeon).", "HSE06 levels in VASP, 4 runs (98 atoms): 124 to 210 s each on 16 vCPUs (AMD EPYC, Intel Xeon).", "r²SCAN optical spectrum in VASP, 4 runs (98 atoms): 422 to 878 s each on 16 vCPUs (AMD EPYC, Intel Xeon)."]}